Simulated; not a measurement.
{"formula": "CsKCa2Sb2", "space_group": "P4mm", "property": "phonon spectrum", "method": {"name": "harmonic phonons by finite displacements in r²SCAN+rVV10", "program": "The DFT code for the forces and phonopy 4.13 for the interpolation, with our own scripts for the force constants and sums", "known_error": "In our tests of r²SCAN on insulators without moments, the highest optical frequency at Γ, without any longitudinal shift, was typically 1.3% from the measured one (91 crystals) and the entropy at 298 K 1.2% (62), with nine in ten within about 6 and 4%, but one soft polar mode was 30% too low."}, "notes": ["The force constants are from frozen waves at 7 distinct wavevectors, on a superlattice that is at least 15 Å across.", "The LO–TO splitting is from Born charges and ε∞ found by perturbation theory with r²SCAN.", "The optical frequencies at Γ are without the shift of the longitudinal modes.", "The sums over the modes are given whether or not the crystal survives to each temperature, and leave out anharmonicity and thermal expansion.", "An instability between the calculated wavevectors could be missed, as could a weak one to a uniform strain.", "The Debye temperature is that of a Debye spectrum with the same mean frequency, and can lie far from the usual one, which rests on the sound waves.", "The dispersion's lines are in the reciprocal axes of the conventional cell, and run from Γ up to the wave that doubles the primitive cell. A point with * is interpolated, which is least sure for the lowest branches, and can make a real mode imaginary. At ζ = 0 the longitudinal modes have their shift for that direction.", "The values leave out spin–orbit coupling.", "The remaining notes are on the crystal's structure and ground state.", "The gap in r²SCAN+rVV10 is typically 20 to 30% too narrow, by our tests."], "values": {"has_imaginary_modes": false, "highest_frequency_cm-1": 234, "optical_frequencies_at_gamma_cm-1": [48, 48, 60, 60, 78, 83, 83, 89, 102, 135, 170, 170, 187, 203, 203], "highest_longitudinal_frequency_at_gamma_cm-1": 204, "frequencies_at_zone_boundary_cm-1": {"Z": [14, 14, 44, 44, 53, 60, 62, 62, 83, 83, 88, 120, 135, 170, 170, 195, 203, 203], "M": [34, 34, 60, 62, 62, 77, 80, 80, 86, 86, 109, 109, 140, 144, 160, 160, 232, 234], "A": [40, 40, 51, 55, 55, 63, 82, 82, 95, 98, 108, 108, 140, 144, 160, 160, 228, 229], "R": [40, 43, 47, 55, 56, 57, 63, 72, 83, 87, 108, 109, 158, 159, 187, 189, 196, 201], "X": [44, 46, 52, 53, 59, 62, 66, 73, 80, 86, 101, 104, 159, 159, 187, 189, 196, 202]}, "dispersion_cm-1": {"(ζ, 0, 0)": {"ζ = 0": [0, 0, 0, 48, 54, 60, 67, 78, 83, 84, 89, 102, 135, 170, 187, 198, 203, 204], "ζ = 1/8*": [11, 17, 25, 49, 55, 59, 67, 78, 83, 86, 92, 102, 137, 172, 184, 198, 202, 205], "ζ = 1/4*": [25, 31, 44, 51, 57, 58, 66, 78, 81, 88, 97, 102, 142, 176, 176, 197, 199, 204], "ζ = 3/8*": [40, 40, 50, 53, 59, 59, 68, 77, 78, 87, 100, 103, 150, 168, 181, 194, 196, 203], "ζ = 1/2": [44, 46, 52, 53, 59, 62, 66, 73, 80, 86, 101, 104, 159, 159, 187, 189, 196, 202]}, "(ζ, ζ, 0)": {"ζ = 0": [0, 0, 0, 48, 54, 60, 67, 78, 83, 84, 89, 102, 135, 170, 187, 198, 203, 204], "ζ = 1/8*": [15, 23, 34, 47, 53, 61, 68, 78, 84, 87, 92, 102, 138, 168, 181, 196, 202, 209], "ζ = 1/4*": [33, 38, 47, 49, 56, 67, 73, 78, 85, 93, 95, 104, 142, 163, 171, 177, 212, 219], "ζ = 3/8*": [36, 36, 55, 58, 61, 75, 76, 79, 86, 89, 103, 107, 144, 154, 160, 163, 226, 229], "ζ = 1/2": [34, 34, 60, 62, 62, 77, 80, 80, 86, 86, 109, 109, 140, 144, 160, 160, 232, 234]}, "(0, 0, ζ)": {"ζ = 0": [0, 0, 0, 48, 48, 60, 60, 80, 83, 83, 99, 115, 135, 170, 170, 194, 203, 203], "ζ = 1/8*": [5, 5, 15, 48, 48, 60, 60, 79, 83, 83, 96, 116, 135, 170, 170, 194, 203, 203], "ζ = 1/4*": [10, 10, 30, 46, 46, 61, 61, 76, 83, 83, 92, 118, 135, 170, 170, 194, 203, 203], "ζ = 3/8*": [13, 13, 43, 45, 45, 62, 62, 68, 83, 83, 89, 119, 135, 170, 170, 194, 203, 203], "ζ = 1/2": [14, 14, 44, 44, 53, 60, 62, 62, 83, 83, 88, 120, 135, 170, 170, 195, 203, 203]}}, "density_of_states": {"bin_width_cm-1": 20, "percent_of_modes": [1, 8, 20, 16, 13, 9, 1, 6, 11, 6, 7, 3]}, "mean_frequency_cm-1": 105, "mean_frequency_by_element_cm-1": {"Cs": 53, "K": 70, "Ca": 167, "Sb": 88}, "debye_temperature_of_the_mean_frequency_K": 202, "widest_gap_cm-1": 15, "branch_groups": [{"branches": 12, "range_cm-1": [0, 120], "kinetic_energy_percent": {"Sb": 45, "Cs": 25, "K": 25}}, {"branches": 6, "range_cm-1": [135, 234], "kinetic_energy_percent": {"Ca": 89, "Sb": 10}}], "zero_point_energy_meV_per_atom": 19.6, "vibrational_free_energy_meV_per_atom": {"50 K": 18, "100 K": 10, "200 K": -21, "298 K": -64, "600 K": -238, "1000 K": -529}, "vibrational_entropy_J_per_K_mol_atoms": {"50 K": 9.6, "100 K": 21.4, "200 K": 36.7, "298 K": 46.2, "600 K": 63.4, "1000 K": 76.1}, "isochoric_heat_capacity_J_per_K_mol_atoms": {"50 K": 13.5, "100 K": 20.1, "200 K": 23.5, "298 K": 24.3, "600 K": 24.8, "1000 K": 24.9}, "isochoric_specific_heat_at_298_K_J_per_g_K": 0.294, "mean_on_site_force_constant_N_per_m": {"Cs": 25, "K": 13, "Ca": 71, "Sb": 66}, "rms_displacement_along_one_axis_at_298_K_Å": {"Cs": 0.169, "K": 0.228, "Ca": 0.129, "Sb": 0.129}, "rms_displacement_along_one_axis_at_0_K_Å": {"Cs": 0.052, "K": 0.083, "Ca": 0.055, "Sb": 0.044}, "rms_displacement_by_axis_at_298_K_Å": {"Cs": {"c": 0.147, "perpendicular to c": 0.18}, "K": {"c": 0.182, "perpendicular to c": 0.247}, "Ca": {"c": 0.149, "perpendicular to c": 0.118}, "Sb": {"c": 0.136, "perpendicular to c": 0.126}}}, "structure": {"cell": {"a": 5.366, "c": 8.488}, "sites": [["Cs", "1a", 0, 0, 0], ["K", "1b", 0.5, 0.5, 0.2699], ["Ca", "2c", 0.5, 0, 0.6332], ["Sb", "1a", 0, 0, 0.4397], ["Sb", "1b", 0.5, 0.5, 0.8298]], "relaxed_in": "r²SCAN+rVV10", "starting_structure": "a calculated one from the Open Quantum Materials Database"}, "ground_state": {"method": "r²SCAN+rVV10", "program": "dft", "energy_above_hull_meV_per_atom": 17, "magnetic_order": "none"}, "notes_on_the_results": {"notes": ["The zone's boundary is listed only where a wave doubles the cell. The softest mode there has 55% of its kinetic energy on Sb, 28% on Cs and 17% on Ca, and moves the atoms mostly perpendicular to c."]}, "run_times": {"this_property": ["r²SCAN+rVV10 single point, 11 runs (6 atoms, 128 k-points): 27 to 52 s each on 4 vCPUs (Intel Xeon), summing to 8.0 min.", "r²SCAN+rVV10 single point, 34 runs: from 13 s to 72 s (both of those: 12 atoms, 64 k-points) on 16 vCPUs (Intel Xeon), summing to 17 min.", "r²SCAN DFPT permittivity and Born charges with their ground state (6 atoms, 64 k-points, further k-points of its own for the field's response): 52 s on 4 vCPUs (Intel Xeon).", "phonopy, phonon spectrum and thermal properties from given force constants (6 atoms): 2 s on 4 vCPUs (Intel Xeon).", "phonopy, phonon density of states from given force constants (6 atoms): 1 s on 4 vCPUs (Intel Xeon).", "phonopy, phonon dispersion from given force constants (6 atoms): 1 s on 4 vCPUs (Intel Xeon).", "Together these used 5.1 vCPU-hours."]}}